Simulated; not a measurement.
{"formula": "C30H18N4O6", "space_group": "P1", "property": "effective masses", "method": {"name": "r²SCAN+rVV10 without spin–orbit coupling or phonons, as the bare bands' conductivity masses, averaged over each edge's carriers at 300 K", "program": "The DFT code and BoltzTraP2 26.3.1"}, "notes": ["A carrier's mass is the harmonic mean over directions.", "The distance to the next band is the least at one k-point, among the states within 0.1 eV of the edge.", "A density-of-states mass gives the effective density of states at 300 K, and can lie under the conductivity mass where a band isn't parabolic.", "Values are capped at 50 mₑ. A heavier mass is only rough, and the interpolation's noise can make it far too light.", "Coordinates of k are in the reciprocal axes of the conventional cell."], "caution": "The crystal's structure or ground state is in some doubt; see the notes after the results.", "values": {"electron_mass_mₑ": 6.0, "electron_masses_by_direction_mₑ": {"at 3° from [011]": 2.9, "at 7° from the normal to the bc plane": 8.2, "at 26° from [01−1]": 31}, "electron_density_of_states_mass_mₑ": 5.7, "effective_density_of_conduction_states_at_300_K_per_cm3": 3.4e+20, "conduction_bottom_at": "zone-boundary point k = (0, 0.5, −0.5)", "distance_to_the_next_conduction_band_eV": 0.11, "hole_mass_mₑ": 43, "hole_masses_by_direction_mₑ": {"at 3° from [111]": 18, "at 14° from a": "over 50", "at 23° from [01−1]": "over 50"}, "hole_density_of_states_mass_mₑ": 14, "effective_density_of_valence_states_at_300_K_per_cm3": 1.3e+21, "valence_top_at": "zone-boundary point k = (0, 0, 0.5)", "distance_to_the_next_valence_band_eV": 0.14}, "structure": {"cell": {"a": 7.187, "b": 7.68, "c": 11.658, "alpha": 96.11, "beta": 105.14, "gamma": 107.3}, "sites": [["C", "1a", 0, 0, 0], ["C", "1a", 0.0221, 0.1655, 0.6167], ["C", "1a", 0.104, 0.673, 0.4633], ["C", "1a", 0.1251, 0.1434, 0.2068], ["C", "1a", 0.142, 0.6171, 0.268], ["C", "1a", 0.1689, 0.1699, 0.4519], ["C", "1a", 0.1905, 0.1931, 0.5773], ["C", "1a", 0.2249, 0.7104, 0.3867], ["C", "1a", 0.321, 0.1893, 0.2894], ["C", "1a", 0.342, 0.2035, 0.4106], ["C", "1a", 0.3179, 0.6712, 0.9311], ["C", "1a", 0.3366, 0.5272, 0.9881], ["C", "1a", 0.4288, 0.0057, 0.9276], ["C", "1a", 0.4482, 0.8561, 0.9849], ["C", "1a", 0.488, 0.5622, 0.1007], ["C", "1a", 0.5618, 0.1828, 0.9784], ["C", "1a", 0.6068, 0.891, 0.0969], ["C", "1a", 0.622, 0.7391, 0.153], ["C", "1a", 0.7225, 0.2144, 0.0855], ["C", "1a", 0.7526, 0.0737, 0.1449], ["C", "1a", 0.7983, 0.0851, 0.41], ["C", "1a", 0.7977, 0.7019, 0.8211], ["C", "1a", 0.8015, 0.8749, 0.7939], ["C", "1a", 0.8242, 0.1092, 0.5323], ["C", "1a", 0.8906, 0.6868, 0.9383], ["C", "1a", 0.905, 0.5471, 0.4195], ["C", "1a", 0.9056, 0.0286, 0.8858], ["C", "1a", 0.9444, 0.4857, 0.234], ["C", "1a", 0.949, 0.1082, 0.2408], ["C", "1a", 0.9691, 0.1171, 0.3662], ["H", "1a", 0.0408, 0.1864, 0.7129], ["H", "1a", 0.2253, 0.6387, 0.2028], ["H", "1a", 0.2035, 0.6467, 0.8439], ["H", "1a", 0.2355, 0.3858, 0.9474], ["H", "1a", 0.3431, 0.233, 0.641], ["H", "1a", 0.3101, 0.9769, 0.8417], ["H", "1a", 0.3794, 0.809, 0.4213], ["H", "1a", 0.4526, 0.2172, 0.2564], ["H", "1a", 0.4921, 0.2449, 0.477], ["H", "1a", 0.5005, 0.4484, 0.146], ["H", "1a", 0.5519, 0.2991, 0.9352], ["H", "1a", 0.6465, 0.045, 0.3452], ["H", "1a", 0.6924, 0.0873, 0.5649], ["H", "1a", 0.7417, 0.764, 0.2378], ["H", "1a", 0.7237, 0.8845, 0.7033], ["H", "1a", 0.8085, 0.5219, 0.4779], ["H", "1a", 0.8853, 0.5524, 0.9604], ["H", "1a", 0.9106, 0.1672, 0.8728], ["O", "1a", 0.0738, 0.7326, 0.6536], ["O", "1a", 0.114, 0.1536, 0.0871], ["O", "1a", 0.364, 0.8726, 0.6261], ["O", "1a", 0.6099, 0.5544, 0.6252], ["O", "1a", 0.7177, 0.3893, 0.7498], ["O", "1a", 0.8689, 0.3913, 0.1178], ["N", "1a", 0.1862, 0.7653, 0.5893], ["N", "1a", 0.7017, 0.5381, 0.7259], ["N", "1a", 0.8266, 0.4533, 0.3054], ["N", "1a", 0.9907, 0.8351, 0.0274]], "relaxed_in": "r²SCAN+rVV10", "starting_structure": "a measured one from the Crystallography Open Database"}, "ground_state": {"method": "r²SCAN+rVV10", "program": "dft", "energy_above_hull_meV_per_atom": 361, "magnetic_order": "none"}, "notes_on_the_results": {"notes": ["Holes, whose edge lies at the zone-boundary point k = (0, 0, 0.5): 18.3 mₑ at 3° from [111], 88 at 14° from a and 230 at 23° from [01−1], with a harmonic mean of 42.6. Their density-of-states mass, with all bands and valleys, is 14.2 mₑ. At the edge's own wavevector, the next band lies 0.20 eV lower. Among the states within 0.1 eV of the edge, that vertical distance falls to about 0.14 eV.", "The remaining notes are on the crystal's structure and ground state.", "Its volume ends 7% smaller than in the measured structure from which it began. The calculation leaves out thermal and zero-point expansion.", "In our tests on crystals of molecules, so narrow a gap in r²SCAN+rVV10 was typically 25 to 40% narrower than HSE06's, which may itself be too narrow."], "on_the_method": {"known_error": "We have no test on crystals of molecules or on bands as narrow as its electrons' and holes', whose masses depend strongly on the functional, and whose real carriers often hop as small polarons."}}, "run_times": {"this_property": ["r²SCAN+rVV10 single point with band energies, 4 runs (58 atoms, 18 k-points): from 69 s (bands at 58 k-points) to 3.7 min (bands at 320 k-points) on 16 vCPUs (Intel Xeon), summing to 9.6 min.", "BoltzTraP2, band interpolation and Boltzmann transport (58 atoms, 4 bands, 323 irreducible k-points): 3 s on 4 vCPUs (AMD EPYC).", "Together these used 2.6 vCPU-hours."]}}